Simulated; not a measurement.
{"series": "Guests making the same hops into vacancies of amorphous W₄N, in which only the guest changes", "guest": "Pd", "host": "amorphous W₄N", "what": "One Pd atom on a site of W, hopping into a vacancy of that site's element beside it. A real glass needn't diffuse by vacancies, which can close up, above all when it's warm.", "method": "Plane-wave PAW DFT in our DFT code, in neutral cells at the host's own lattice, with a Gaussian smearing of 0.1 eV and no vibrational terms. r²SCAN relaxed the atoms to about 0.025 eV/Å, and ran climbing-image elastic bands to 0.06, at the one k-point (¼, ¼, ¼) and without the program's default test that a top has only one unstable direction. Its energies are single points with a search for lower electronic states, on a shifted 2×2×2 mesh, with a smooth cutoff centred on 510 eV, and are extrapolated to no smearing. PBEsol and RPBE have the same structures, scaled to the host's volume in that functional, with no relaxation or search of their own, so a very low barrier can come out negative. They start from r²SCAN's state, or for a foreign guest from V to Ni afresh, with a moment on it.", "search": "The learned potential PET-MAD-S 1.6 tried 24 random vacancies, each with up to three of its nearest like atoms. 24 stayed open at both ends of a hop with a barrier, and each took its easiest such hop. r²SCAN ran 12 of them for the host's own atom, and these are among those that it confirmed. So they aren't a fair sample of all its sites, and probably favour that atom over a guest. A guest starts from that atom's band. The potential also relaxed three bowed paths for it, and r²SCAN ran the lowest that went another way, if that was about as low. Other neighbours' hops, and the vacancy's way back round the guest, weren't tried.", "definitions": "The substitution energy is that of exchanging a host atom for the guest, with both elements as reservoirs. It and the binding count from any lower state to which the host relaxed once its atom was put back (host_settled_by_eV). A vacancy's formation energy is against its own element too. The binding is positive where the guest makes the vacancy cheaper to form. The barrier is the path's top over its start. The activation over the host's own atom is the guest's barrier, less that atom's on the same hop and less the binding. An element's reference is its crystal, relaxed in each functional: face-centred cubic Pd (μB an atom: 0.4 in r²SCAN, 0.2 in PBEsol, 0.4 in RPBE, though the real metal is no magnet); body-centred cubic W. A rate is (kT/h) exp(−barrier/kT), with that prefactor assumed, for a guest that is already at the start. It ignores the hop back, and so is no rate of diffusion. Neighbours lie within 0.45 Å of the sum of the two covalent radii. Charges and volumes are Bader's, and are null where the program warned of unstable basins at or beside the guest, and for Be, whose charges proved erratic. Moments are Hirshfeld's, and in a host that is otherwise no magnet a small one on the cell alone may be an artefact. atoms_near lists those within 3.6 Å of the guest, by their x, y and z from it in Å. band is at the one k-point, and gives each image's distance of the guest from its start in Å, and its energy in eV. Of the other bands, an unfinished one was usually stopped as too high, so its top is no saddle, and one to no well ends under 0.05 eV below its top. band's_warnings are the program's own codes. estimated_change_at_a_relaxed_volume_eV comes from the pressures and the bulk modulus, and isn't included in any value.", "lab_check": "This sort of host hasn't been checked. In metallic glasses, changes between guests in the main method's mean activation over the host's own atom missed those in measured activation energies of diffusion by 105% of their size.", "known_errors": "Sites differ, and one guest's barriers in one host scatter by a median 60% of their mean. A missed path leaves a barrier too high. Twice as many bowed paths from another seed moved 48 barriers by a mean of 0.000 eV (0.0% of their mean size). Going from the one k-point to the mesh moved 1309 barriers of voids and vacancies by a mean of 0.05 eV (5% of their mean size), and a 3×3×3 mesh then moved 16 voids' barriers by a mean of 0.02 eV (1% of their mean size). VASP's r²SCAN, on the same structures, differed from 23 barriers by a mean of 0.005 eV (0.5% of their mean size). The test of a top's order left 13 voids' barriers unchanged, 12 of them in metallic glasses. Three more, in trial cells of nitrides, gave no comparison, as the repeat found a lower start. No larger cell was tried.", "the_host": {"cells": "3 periodic cells with no surface, chosen from four or five for a low energy and no strong Bragg peak, though so small a cell can be partly ordered or demixed. Learned potentials quenched them from the melt (NEP89, under 1 GPa, at about 200 and 600 K/ps; PET-MAD-S 1.6 at about 1000 K/ps), with springs to keep hot anions from pairing. The learned PET-MAD-S 1.6 annealed each briefly and kept whichever of 550 or more local disturbances, swaps of unlike atoms among them, lowered it, and r²SCAN relaxed it to about zero stress. Such a glass can still settle further, and a deposited film can be more porous, less pure or crystalline.", "atoms_in_a_cell": {"N": 20, "W": 80}, "in_r²SCAN_without_spin": {"density_g_cm3": 17.42, "one_cell's_rough_bulk_modulus_GPa": 300, "states_at_the_Fermi_level_per_eV_and_atom": 0.53, "mean_Bader_charges_e": {"N": -1.56, "W": 0.39}}}, "over_the_hops": {"on_W_sites": {"substitution_energy_eV": {"count": 4, "mean": {"r²SCAN": 0.3, "PBEsol": 0.18}, "r²SCAN's_range": [-0.33, 0.99], "methods'_agreement_beyond_0.05_eV": {"on_each_member's_sign": {"agree": 3, "disagree": 0, "too_close_to_tell": 1}, "on_each_pair's_order": {"agree": 6, "disagree": 0}}}, "binding_to_the_vacancy_eV": {"count": 2, "mean": {"r²SCAN": 0.15, "PBEsol": 0.15, "RPBE": 0.17}, "r²SCAN's_range": [0.07, 0.24], "r²SCAN's_standard_error": 0.09, "methods'_agreement_beyond_0.05_eV": {"on_each_member's_sign": {"agree": 2, "disagree": 0}, "on_each_pair's_order": {"agree": 1, "disagree": 0}}}, "barrier_eV": {"count": 3, "mean": {"r²SCAN": 0.51, "PBEsol": 0.5, "RPBE": 0.45}, "r²SCAN's_range": [0.24, 0.86], "r²SCAN's_standard_error": 0.18, "methods'_agreement_beyond_0.05_eV": {"on_each_member's_sign": {"agree": 3, "disagree": 0}, "on_each_pair's_order": {"agree": 3, "disagree": 0}}}, "activation_over_the_host's_own_atom_eV": {"count": 2, "mean": {"r²SCAN": -0.45, "PBEsol": -0.36, "RPBE": -0.48}, "r²SCAN's_range": [-0.7, -0.19], "r²SCAN's_standard_error": 0.26, "methods'_agreement_beyond_0.05_eV": {"on_each_member's_sign": {"agree": 2, "disagree": 0}, "on_each_pair's_order": {"agree": 1, "disagree": 0}}}}}, "hops": [{"hop": 1, "cell": 1, "between_sites_of": "W", "barrier_eV": {"r²SCAN": 0.86, "PBEsol": 0.9, "RPBE": 0.76}, "end_over_start_eV": {"r²SCAN": -0.73, "PBEsol": -0.71, "RPBE": -0.7}, "substitution_energy_eV": {"r²SCAN": 0.51, "PBEsol": 0.3, "RPBE": 0.47}, "binding_to_the_vacancy_eV": {"r²SCAN": 0.07, "PBEsol": 0.06, "RPBE": 0.07}, "activation_over_the_host's_own_atom_eV": {"r²SCAN": -0.7, "PBEsol": -0.53, "RPBE": -0.7}, "barrier_of_the_host's_own_atom_eV": {"r²SCAN": 1.49, "PBEsol": 1.36, "RPBE": 1.4}, "vacancy's_formation_energy_with_no_guest_eV": {"r²SCAN": 2.78, "PBEsol": 2.84, "RPBE": 2.61}, "log10_of_the_hop's_rate_per_s": {"100 °C": {"r²SCAN": 1.3, "PBEsol": 0.8, "RPBE": 2.6, "spread": 1.8}, "400 °C": {"r²SCAN": 6.7, "PBEsol": 6.4, "RPBE": 7.4, "spread": 1.0}}, "in_r²SCAN": {"with_no_vacancy": {"distance_from_the_site_Å": 0.1, "neighbours": {"W": {"count": 12, "shortest_Å": 2.57, "mean_Å": 2.8}}, "charge_e": -0.88, "volume_Å³": 15.7, "moment_μB": 0.0}, "at_the_start": {"neighbours": {"W": {"count": 11, "shortest_Å": 2.51, "mean_Å": 2.81}}, "charge_e": -0.84, "volume_Å³": 16.9, "moment_μB": 0.0, "atoms_near": "W -1.52 -1.38 1.45; W 2.54 0.33 0.55; W -0.75 -0.01 -2.61; W 1.43 1.68 -1.66; W -1.01 2.42 -0.91; W 1.85 -1.38 -1.58; W 0.46 0.33 2.75; W -0.75 -2.43 -1.27; W -2.85 -0.20 -0.69; W 0.99 2.62 1.12; W 1.66 -1.90 1.86"}, "at_the_top": {"neighbours": {"W": {"count": 9, "shortest_Å": 2.58, "mean_Å": 2.86}}, "charge_e": -0.6, "volume_Å³": 17.6, "moment_μB": 0.0, "atoms_near": "W -0.76 -2.24 1.02; W -0.32 2.06 -1.57; W 1.64 1.95 0.88; W 1.22 -0.53 2.47; W -2.30 -1.26 -1.04; W 1.96 0.80 -1.94; W -0.14 -0.84 -2.83; W 2.94 -0.49 0.21; W -0.79 3.23 0.93; W -3.09 1.54 -0.30; W -3.23 -0.50 1.35"}, "moving_most_across_the_top": "the guest", "at_the_end": {"neighbours": {"W": {"count": 11, "shortest_Å": 2.7, "mean_Å": 2.79}}, "charge_e": -0.95, "volume_Å³": 17.0, "moment_μB": 0.0}, "jump_Å": 2.47, "neighbours_left_behind": 6, "other_atoms_that_moved_over_1_Å": [], "band": [[0.0, 0.0], [0.0, 0.01], [0.3, 0.19], [1.1, 0.7], [1.9, -0.21], [2.5, -0.81], [2.5, -0.82]], "moved_with_spin": false, "rise_in_the_cell's_pressure_from_start_to_top_GPa": 0.18, "estimated_change_at_a_relaxed_volume_eV": {"barrier": 0.01}}}, {"hop": 2, "cell": 1, "between_sites_of": "W", "no_barrier": "The guest hardly rests at its start, as its path rises by under 0.05 eV, on the band or in the single points.", "no_binding": "The pair falls from its start with hardly any barrier, so that is no resting place.", "substitution_energy_eV": {"r²SCAN": 0.99, "PBEsol": 0.96, "RPBE": 0.9}, "barrier_of_the_host's_own_atom_eV": {"r²SCAN": 0.72, "PBEsol": 0.54, "RPBE": 0.64}, "vacancy's_formation_energy_with_no_guest_eV": {"r²SCAN": 2.78, "PBEsol": 2.98, "RPBE": 2.64}, "in_r²SCAN": {"with_no_vacancy": {"distance_from_the_site_Å": 0.5, "neighbours": {"N": {"count": 2, "shortest_Å": 2.43, "mean_Å": 2.45}, "W": {"count": 9, "shortest_Å": 2.56, "mean_Å": 2.81}}, "charge_e": -0.58, "volume_Å³": 16.1, "moment_μB": 0.0}, "at_the_start": {"neighbours": {"N": {"count": 2, "shortest_Å": 2.23, "mean_Å": 2.25}, "W": {"count": 10, "shortest_Å": 2.61, "mean_Å": 2.92}}, "charge_e": -0.38, "volume_Å³": 16.7, "moment_μB": 0.0, "atoms_near": "N 0.52 -2.13 -0.43; N 1.28 1.06 -1.54; W -0.37 2.27 -1.24; W -0.41 0.32 2.62; W -1.62 -2.20 -0.04; W 0.82 2.34 1.30; W -2.34 0.07 -1.55; W 0.52 -2.21 1.71; W -2.23 1.80 0.95; W 0.29 0.07 -3.09; W -0.59 -2.20 -2.41; W 2.58 -2.10 -0.33; W 3.10 0.31 -1.71; N -2.51 0.43 2.49"}}}, {"hop": 3, "cell": 2, "between_sites_of": "W", "barrier_eV": {"r²SCAN": 0.44, "PBEsol": 0.35, "RPBE": 0.39}, "end_over_start_eV": {"r²SCAN": -0.14, "PBEsol": -0.28, "RPBE": -0.15}, "substitution_energy_eV": {"r²SCAN": 0.02, "PBEsol": -0.02, "RPBE": 0.06}, "binding_to_the_vacancy_eV": {"r²SCAN": 0.24, "PBEsol": 0.24, "RPBE": 0.28}, "activation_over_the_host's_own_atom_eV": {"r²SCAN": -0.19, "PBEsol": -0.19, "RPBE": -0.25}, "barrier_of_the_host's_own_atom_eV": {"r²SCAN": 0.39, "PBEsol": 0.3, "RPBE": 0.37}, "vacancy's_formation_energy_with_no_guest_eV": {"r²SCAN": 1.91, "PBEsol": 2.06, "RPBE": 1.84}, "log10_of_the_hop's_rate_per_s": {"100 °C": {"r²SCAN": 6.9, "PBEsol": 8.2, "RPBE": 7.6, "spread": 1.3}, "400 °C": {"r²SCAN": 9.8, "PBEsol": 10.5, "RPBE": 10.2, "spread": 0.7}}, "in_r²SCAN": {"with_no_vacancy": {"distance_from_the_site_Å": 0.0, "neighbours": {"W": {"count": 11, "shortest_Å": 2.56, "mean_Å": 2.84}}, "charge_e": -0.84, "volume_Å³": 17.0, "moment_μB": 0.0}, "at_the_start": {"neighbours": {"W": {"count": 10, "shortest_Å": 2.73, "mean_Å": 2.88}}, "charge_e": -0.7, "volume_Å³": 18.9, "moment_μB": 0.0, "atoms_near": "W -0.15 -2.26 -1.52; W 0.99 -0.56 2.52; W 1.57 2.12 0.87; W -0.91 0.74 -2.57; W -1.34 -2.22 1.12; W 1.94 1.33 -1.69; W -2.64 -0.90 -0.81; W -0.71 2.67 -0.92; W 1.48 -2.52 0.71; W 3.09 -0.21 0.45; N 2.80 -1.90 -0.69"}, "at_the_top": {"neighbours": {"W": {"count": 9, "shortest_Å": 2.73, "mean_Å": 2.92}}, "charge_e": -0.59, "volume_Å³": 18.3, "moment_μB": 0.0, "atoms_near": "W 2.02 1.78 0.44; W 0.58 -2.01 -1.76; W -0.32 2.37 -1.36; W 1.37 -1.13 2.15; W -0.89 -2.58 0.69; W -2.23 -1.26 -1.23; W -0.50 0.38 -2.99; W 2.28 0.92 -2.08; W -0.36 3.11 1.11; N -3.34 0.34 -0.25; W 3.45 -0.61 -0.01; W -2.72 2.12 0.69; W 1.93 -3.01 0.41"}, "moving_most_across_the_top": "the guest", "at_the_end": {"neighbours": {"W": {"count": 12, "shortest_Å": 2.71, "mean_Å": 2.96}}, "charge_e": -0.68, "volume_Å³": 17.8, "moment_μB": 0.0}, "jump_Å": 1.68, "neighbours_left_behind": 4, "other_atoms_that_moved_over_1_Å": ["W 1.1"], "band": [[0.0, 0.0], [0.0, -0.01], [0.3, 0.12], [0.7], [1.1, 0.09], [1.5, -0.14], [1.7, -0.23]], "band's_warnings": ["neb_end_point"], "moved_with_spin": false, "rise_in_the_cell's_pressure_from_start_to_top_GPa": -0.6, "estimated_change_at_a_relaxed_volume_eV": {"barrier": -0.04}}}, {"hop": 4, "cell": 3, "between_sites_of": "W", "no_binding": "Beside the vacancy the guest led to an arrangement that is lower for the host's own atom too, and that gain would count as binding.", "barrier_eV": {"r²SCAN": 0.24, "PBEsol": 0.25, "RPBE": 0.2}, "end_over_start_eV": {"r²SCAN": 0.11, "PBEsol": 0.13, "RPBE": 0.13}, "substitution_energy_eV": {"r²SCAN": -0.33, "PBEsol": -0.53}, "barrier_of_the_host's_own_atom_eV": {"r²SCAN": 0.61, "PBEsol": 0.49, "RPBE": 0.56}, "vacancy's_formation_energy_with_no_guest_eV": {"r²SCAN": 2.11, "PBEsol": 2.2, "RPBE": 1.99}, "log10_of_the_hop's_rate_per_s": {"100 °C": {"r²SCAN": 9.7, "PBEsol": 9.5, "RPBE": 10.3, "spread": 0.8}, "400 °C": {"r²SCAN": 11.4, "PBEsol": 11.3, "RPBE": 11.7, "spread": 0.4}}, "in_r²SCAN": {"with_no_vacancy": {"distance_from_the_site_Å": 0.4, "neighbours": {"N": {"count": 1, "shortest_Å": 2.31, "mean_Å": 2.31}, "W": {"count": 8, "shortest_Å": 2.55, "mean_Å": 2.79}}, "charge_e": -0.75, "volume_Å³": 18.2, "moment_μB": 0.0}, "at_the_start": {"neighbours": {"W": {"count": 8, "shortest_Å": 2.63, "mean_Å": 2.93}}, "charge_e": -0.61, "volume_Å³": 20.5, "moment_μB": 0.0, "atoms_near": "W -1.37 0.01 2.25; W 0.67 -0.50 -2.61; W 2.55 -1.02 -0.86; W 0.70 -2.48 1.38; W 2.11 1.87 -0.82; N 2.44 -1.31 1.27; W -1.56 -1.71 -2.05; W -2.43 -1.86 0.50; W 1.28 2.06 2.05; W -1.35 2.81 1.54; N -1.68 2.39 -1.99; W 3.28 0.56 1.21; N 0.71 3.36 -0.97"}, "at_the_top": {"neighbours": {"W": {"count": 10, "shortest_Å": 2.59, "mean_Å": 3.12}}, "charge_e": -0.51, "volume_Å³": 20.5, "moment_μB": 0.0, "atoms_near": "W -0.89 -0.30 2.41; W 1.19 -0.85 -2.35; W -1.10 -2.02 -1.90; N -1.27 2.09 -1.78; W -1.99 -2.19 0.66; W 2.57 1.65 -0.63; W -0.84 2.53 1.74; W 1.75 1.79 2.16; W 1.16 -2.79 1.50; N 1.15 3.11 -0.85; W 0.66 2.10 -2.61; W -3.21 0.35 1.19; W -1.35 0.51 -3.19; N 2.86 -1.61 1.33; W 3.30 -1.21 -0.76"}, "moving_most_across_the_top": "the guest", "at_the_end": {"neighbours": {"N": {"count": 1, "shortest_Å": 2.49, "mean_Å": 2.49}, "W": {"count": 10, "shortest_Å": 2.67, "mean_Å": 2.99}}, "charge_e": -0.51, "volume_Å³": 19.6, "moment_μB": 0.0}, "jump_Å": 1.31, "neighbours_left_behind": 4, "other_atoms_that_moved_over_1_Å": [], "band": [[0.0, 0.0], [0.0, -0.01], [0.1, -0.01], [0.2, -0.03], [0.0, -0.01], [0.1, 0.03], [0.6, 0.2], [1.0, 0.1], [1.3, 0.04]], "band's_warnings": ["neb_end_point"], "moved_with_spin": false, "rise_in_the_cell's_pressure_from_start_to_top_GPa": 0.06, "estimated_change_at_a_relaxed_volume_eV": {"barrier": 0.0}}}], "run_times": ["r²SCAN relaxations and elastic bands in our DFT code, for a hop into a vacancy, 3 runs (99 atoms): 30 to 52 s each on one H200.", "searches for lower electronic states, and single points in r²SCAN, PBEsol and RPBE, in our DFT code, 7 runs (99 to 100 atoms): 28 to 94 s each on one H200.", "a search for paths on the learned potential PET-MAD-S 1.6, 4 runs (99 atoms): 70 to 642 s each on 4 vCPUs (AMD EPYC).", "r²SCAN relaxations and elastic bands in our DFT code, for a hop into a vacancy, 5 runs (99 atoms): 34 to 43 s each on one H100.", "searches for lower electronic states, and single points in r²SCAN, PBEsol and RPBE, in our DFT code, 8 runs (99 to 100 atoms): 31 to 96 s each on one H100.", "r²SCAN relaxations in our DFT code, of a guest on the host's site, 4 runs (100 atoms): 128 to 270 s each on 8 vCPUs (AMD EPYC).", "r²SCAN relaxation of an element's crystal in our DFT code, 2 runs (1 atoms): 9 s each on 8 vCPUs (AMD EPYC).", "PBEsol relaxation of an element's crystal in our DFT code, 2 runs (1 atoms): 7 to 9 s each on 8 vCPUs (AMD EPYC).", "RPBE relaxation of an element's crystal in our DFT code, 2 runs (1 atoms): 8 s each on 8 vCPUs (AMD EPYC)."]}